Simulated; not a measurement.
{"formula": "La2RhAl3", "space_group": "P6_3/mmc", "property": "orbital make-up of the electronic states", "method": {"name": "r²SCAN, with Löwdin's projections of the states", "program": "our DFT code", "known_error": "In our tests on 61 crystals, our DFT code and VASP agreed within 0.05 eV on a centre and 1 point on a share nine times in ten, but another choice of orbitals often changes a share by 10 to 60% of itself, and typically moves a centre by 0.1 eV, or by 0.3 for an early metal's d and 0.7 for a metal's p."}, "notes": ["Our DFT code projects the states on free atoms' orbitals, made orthogonal by Löwdin's method, and our own script averages over energy, so counts and shares are approximate.", "A shell's centre is the mean energy of the middle 80% of its filled states, over all its element's atoms, and its marks are the means around their 10% and 90% points. Its count includes its share of the bonds, so a formally empty shell has one too.", "Energies are from the Fermi level, and states are counted down to −12 eV, or −17 for La 5d and Al 3p. A shell may have gaps between its marks, so its centre is a mean and needn't be a level. Weight in a distant band can pull a mark far out, and the centre too.", "Densities of states are of both spins, and are converged to about 5%, except beside narrow peaks and in dips. Those at the Fermi level are averaged over about 0.1 eV, so beside a steep edge they take in its tail.", "The rest of the states lies in shells that aren't named, such as most elements' outer s, or in no orbital, as between the atoms. Most metals' empty p shells aren't projected on, so their neighbours' counts and shares take in part of that weight.", "The d shell of La is wide enough to take in part of the neighbours' states, so its weight in the filled states and at the Fermi level can be too high.", "The f shell of La is empty in the free atom, so its count is mixed in from other states, and its weight in the filled states and at the Fermi level depends much on the projection."], "structure": {"cell": {"a": 5.802, "c": 8.734}, "sites": [["La", "4f", "1/3", "2/3", 0.0584], ["Rh", "2a", 0, 0, 0], ["Al", "6h", 0.8444, 0.6888, 0.25]], "relaxed_in": "r²SCAN", "starting_structure": "a calculated one from the Alexandria database"}, "values": {"filled_shells": {"La 5d": {"electrons_per_atom": 2.3, "centre_eV": -2.24, "lower_mark_eV": -5.6, "upper_mark_eV": -0.4}, "La 4f": {"electrons_per_atom": 0.2, "centre_eV": -1.4, "lower_mark_eV": -3.7, "upper_mark_eV": -0.2}, "Rh 4d": {"electrons_per_atom": 8.4, "centre_eV": -2.46, "lower_mark_eV": -3.9, "upper_mark_eV": -1.2}, "Al 3p": {"electrons_per_atom": 2.1, "centre_eV": -2.61, "lower_mark_eV": -6.2, "upper_mark_eV": -0.6}}, "states_at_the_fermi_level_per_eV_per_atom": 0.68, "mean_states_per_eV_per_atom_in_ranges_from_the_fermi_level": {"−1.5 to 0 eV": 0.62, "−0.3 to 0 eV": 0.56, "0 to 0.3 eV": 0.72, "0 to 1.5 eV": 0.7}, "shares_at_the_fermi_level_percent": {"La 5d": 47, "Al 3p": 19, "Rh 4d": 18, "La 4f": 5, "the rest": 10}, "states_at_the_fermi_level_per_eV_per_atom_of_its_element": {"La 5d": 0.96, "La 4f": 0.11, "Rh 4d": 0.75, "Al 3p": 0.26}}, "ground_state": {"method": "r²SCAN", "program": "our DFT code", "energy_above_hull_meV_per_atom": 28, "magnetic_order": "none"}, "notes_on_the_results": {"notes": ["Within 1.5 eV of the Fermi level the density of states, per eV and atom and averaged over about 0.1 eV, is highest (0.85) at +1.00 eV. Within 1.5 eV of the Fermi level it is lowest (0.41) at −0.40 eV."]}, "run_times": {"this_property": ["Our DFT code, r²SCAN single point with density of states (12 atoms, 196 k-points, 1,352-point k-mesh for the density of states): 19 s on 16 vCPUs (AMD EPYC)."]}}